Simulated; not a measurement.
{"formula": "CoPd4Au", "space_group": "Pmmm", "property": "magnetocrystalline anisotropy and orbital moments", "method": {"name": "r²SCAN with spin–orbit coupling, in the projected form, by second variation, summed by tetrahedra", "program": "dft", "known_error": "On 20 ferromagnetic metals in our tests, given their measured structures and orders, it had the measured easy direction for 16 and the anisotropy constant within a factor of two for 10, but another order can reverse its sign. r²SCAN has no unique form for spins that can tilt. On 60 random magnets with small cells, in the DFT code but with smearing, older PAW data and coarser k-meshes, the spin–orbit part in its multicollinear form, which we trust less, differed from the projected form's by a median of 21%, and had the other sign for 6. In the projected form, second variation came within 10% of self-consistent runs for 56 of the 58 of those that had both."}, "notes": ["The anisotropy field is 2K/M, the magnetic hardness is √(K/μ₀M²), and the bound on the energy product is for a coercivity as large as that field.", "With so heavy an element, second variation can be a third off a self-consistent result.", "The anisotropy is for 0 K, and includes the dipolar energy. We haven't tested the orbital moments against measurements.", "An element's sites are numbered as they come in the structure.", "The remaining notes are on the crystal's structure and ground state.", "r²SCAN puts the magnetic metals Cr, Fe and Co too low in energy beside many of their compounds, so one that has been made can seem unstable, most of all where that element is among its competing phases.", "r²SCAN can give a metal moments that are too large, or that the real one lacks, and can choose the wrong order."], "values": {"anisotropy_constant_MJ_per_m3": 2.05, "anisotropy_energy_meV_per_magnetic_atom": 1.1, "easy_axis": "b", "hard_axis": "a", "direction_is_clear_of_the_k_point_error": true, "anisotropy_field_T": 13, "magnetic_hardness_parameter": 3.96, "bound_on_the_energy_product_kJ_per_m3": 33, "spin_magnetisation_T": 0.4, "orbital_moments_μB": {"spins along b": {"Co": 0.102, "Pd1": 0.019, "Pd2": 0.033, "Au": 0.016}, "spins along c": {"Co": 0.079, "Pd1": 0.018, "Pd2": 0.027, "Au": 0.011}}}, "structure": {"cell": {"a": 2.764, "b": 3.865, "c": 8.372}, "sites": [["Co", "1a", 0, 0, 0], ["Pd", "2q", 0, 0, 0.3232], ["Pd", "2t", 0.5, 0.5, 0.1554], ["Au", "1h", 0.5, 0.5, 0.5]], "relaxed_in": "r²SCAN", "starting_structure": "a calculated one from the Alexandria database"}, "ground_state": {"method": "r²SCAN", "program": "dft", "energy_above_hull_meV_per_atom": 30, "magnetic_order": "ferromagnetic"}, "notes_on_the_results": {"notes": ["Spin–orbit coupling is added to the collinear state by second variation. In r²SCAN the spin moments within atomic spheres are Co 2.35, Pd1 0.15, Pd2 0.28 μB.", "The easiest direction is b. Spins along c cost 1.14 meV per magnetic atom more, and along a, the hardest, 1.57. The barrier between the first two is K = 2.05 MJ/m³, to within about 0.09 from the k-points and how they are summed.", "In meV per magnetic atom, the energy along c less that along b is made of +1.03 from spin–orbit coupling in second variation with smearing, +0.09 from removing the smearing and +0.03 from the dipolar fields between the atoms (without a sample's shape). Half the change in each element's spin–orbit energy is Co +0.32, Pd +0.45, Au +0.16. That splits what two elements cause together equally between them, and would add up to the first part if second order were exact.", "Orbital moments are means over a site's atoms, projected on orthogonalised (Löwdin) atomic orbitals, in second variation, and positive where parallel to the atom's spin.", "The dipolar part is summed over the spin density of the run without spin–orbit coupling. It leaves out each atom's field on itself, taking an atom to be all the points that lie nearest to it.", "In its projected form, r²SCAN sees the spin density only along the direction that is being tested, so a tilt of the spins away from that direction has no exchange field.", "By the DFT code's own check, the state without spin–orbit coupling may be unstable. No lower one was sought, and it could have another anisotropy.", "The finest k-mesh has 4,096 points. The directions' energies are summed on it by tetrahedra, which have no smearing but converge more slowly with the k-mesh. The density, the spin and orbital moments and the elements' shares have a Gaussian smearing of 0.1 eV. The PAW data and the cutoff, of 561 eV, are the defaults of the DFT code."]}, "run_times": {"this_property": ["r²SCAN single point (6 atoms, 512 k-points, spin-polarised): 33 s on 4 vCPUs (Intel Xeon).", "NumPy and SciPy, dipolar sum over the spin density: 3 s on 4 vCPUs (Intel Xeon).", "r²SCAN single point with force-theorem magnetic anisotropy, continued from the converged state (6 atoms, 512 k-points, 4,096-point k-mesh for the non-self-consistent bands, spin-polarised): 3.6 min on 4 vCPUs (Intel Xeon).", "Together these used 17 vCPU-minutes."]}}